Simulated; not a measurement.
{"formula": "LaIn", "space_group": "Pm-3m", "property": "orbital make-up of the electronic states", "method": {"name": "r²SCAN, with Löwdin's projections of the states", "program": "our DFT code", "known_error": "In our tests on 61 crystals, our DFT code and VASP agreed within 0.05 eV on a centre and 1 point on a share nine times in ten, but another choice of orbitals often changes a share by 10 to 60% of itself, and typically moves a centre by 0.1 eV, or by 0.3 for an early metal's d and 0.7 for a metal's p."}, "notes": ["Our DFT code projects the states on free atoms' orbitals, made orthogonal by Löwdin's method, and our own script averages over energy, so counts and shares are approximate.", "A shell's centre is the mean energy of the middle 80% of its filled states, over all its element's atoms, and its marks are the means around their 10% and 90% points. Its count includes its share of the bonds, so a formally empty shell has one too.", "Energies are from the Fermi level, and states are counted down to −12 eV, or −17 for La 5d, In 5s and In 5p. A shell may have gaps between its marks, so its centre is a mean and needn't be a level. Weight in a distant band can pull a mark far out, and the centre too.", "Densities of states are of both spins, and are converged to about 5%, except beside narrow peaks and in dips. Those at the Fermi level are averaged over about 0.1 eV, so beside a steep edge they take in its tail.", "The rest of the states lies in shells that aren't named, such as most elements' outer s, or in no orbital, as between the atoms. Most metals' empty p shells aren't projected on, so their neighbours' counts and shares take in part of that weight.", "The d shell of La is wide enough to take in part of the neighbours' states, so its weight in the filled states and at the Fermi level can be too high.", "The f shell of La is empty in the free atom, so its count is mixed in from other states, and its weight in the filled states and at the Fermi level depends much on the projection.", "These states are calculated without spin–orbit coupling, which would split In 5p."], "structure": {"cell": {"a": 3.957}, "sites": [["La", "1a", 0, 0, 0], ["In", "1b", 0.5, 0.5, 0.5]], "relaxed_in": "r²SCAN", "starting_structure": "a calculated one from the Materials Project"}, "values": {"filled_shells": {"La 5d": {"electrons_per_atom": 2.2, "centre_eV": -1.74, "lower_mark_eV": -5.3, "upper_mark_eV": -0.3}, "La 4f": {"electrons_per_atom": 0.1, "centre_eV": -0.99, "lower_mark_eV": -3.2, "upper_mark_eV": -0.2}, "In 5s": {"electrons_per_atom": 1.2, "centre_eV": -5.35, "lower_mark_eV": -6.2, "upper_mark_eV": -3.6}, "In 5p": {"electrons_per_atom": 1.9, "centre_eV": -1.46, "lower_mark_eV": -3.5, "upper_mark_eV": -0.4}}, "states_at_the_fermi_level_per_eV_per_atom": 0.42, "mean_states_per_eV_per_atom_in_ranges_from_the_fermi_level": {"−1.5 to 0 eV": 0.77, "−0.3 to 0 eV": 0.66, "0 to 0.3 eV": 0.31, "0 to 1.5 eV": 1.25}, "shares_at_the_fermi_level_percent": {"La 5d": 66, "In 5p": 22, "La 4f": 6, "In 5s": 4, "the rest": 2}, "states_at_the_fermi_level_per_eV_per_atom_of_its_element": {"La 5d": 0.56, "La 4f": 0.052, "In 5s": 0.034, "In 5p": 0.18}}, "ground_state": {"method": "r²SCAN", "program": "our DFT code", "energy_above_hull_meV_per_atom": 0, "magnetic_order": "none"}, "notes_on_the_results": {"notes": ["Within 1.5 eV of the Fermi level the density of states, per eV and atom and averaged over about 0.1 eV, is highest (2.43) at +0.80 eV. Within 1.5 eV of the Fermi level it is lowest (0.26) at +0.25 eV."]}, "run_times": {"this_property": ["Our DFT code, r²SCAN single point with density of states (2 atoms, 9×9×9 k-mesh, 17×17×17 k-mesh for the density of states): 8 s on 4 vCPUs (Intel Xeon)."]}}